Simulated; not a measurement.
{"formula": "BiMgRh2O6", "space_group": "R3", "property": "orbital make-up of the electronic states", "method": {"name": "r²SCAN, with Löwdin's projections of the states", "program": "our DFT code", "known_error": "In our tests on 61 crystals, our DFT code and VASP agreed within 0.05 eV on a centre and 1 point on a share nine times in ten, but another choice of orbitals often changes a share by 10 to 60% of itself, and typically moves a centre by 0.1 eV, or by 0.3 for an early metal's d and 0.7 for a metal's p."}, "notes": ["Our DFT code projects the states on free atoms' orbitals, made orthogonal by Löwdin's method, and our own script averages over energy, so counts and shares are approximate.", "A shell's centre is the mean energy of the middle 80% of its filled states, over all its element's atoms, and its marks are the means around their 10% and 90% points. Its count includes its share of the bonds, so a formally empty shell has one too.", "What a shell has below the lowest energy that is counted, as in the 2s bands of N, O and F, is left out, so its count can be short.", "Energies are from the Fermi level, and states are counted down to −12 eV, or −17 for Bi 6s. A shell may have gaps between its marks, so its centre is a mean and needn't be a level. Weight in a distant band can pull a mark far out, and the centre too.", "Densities of states are of both spins, and are converged to about 5%, except beside narrow peaks and in dips. Those at the Fermi level are averaged over about 0.1 eV, so beside a steep edge they take in its tail.", "The rest of the states lies in shells that aren't named, such as most elements' outer s, or in no orbital, as between the atoms. Most metals' empty p shells aren't projected on, so their neighbours' counts and shares take in part of that weight.", "These states are calculated without spin–orbit coupling, which would split Bi 6p.", "The remaining notes are on the crystal's structure and ground state.", "Without a U, r²SCAN can turn an insulating oxide or halide with moments into a metal.", "r²SCAN can give a metal moments that are too large, or that the real one lacks, and can choose the wrong order."], "caution": "The crystal's structure or ground state is in some doubt; see the notes after the results.", "values": {"filled_shells": {"Bi 6s": {"electrons_per_atom": 1.7, "centre_eV": -9.04, "lower_mark_eV": -10.9, "upper_mark_eV": -1.8}, "Bi 6p": {"electrons_per_atom": 1.2, "centre_eV": -5.41, "lower_mark_eV": -7.1, "upper_mark_eV": -1.7}, "Rh 4d": {"electrons_per_atom": 7.2, "centre_eV": -2.97, "lower_mark_eV": -6.7, "upper_mark_eV": -0.7}, "O 2p": {"electrons_per_atom": 5.0, "centre_eV": -4.42, "lower_mark_eV": -6.8, "upper_mark_eV": -1.7}}, "states_at_the_fermi_level_per_eV_per_atom": 0.43, "mean_states_per_eV_per_atom_in_ranges_from_the_fermi_level": {"−1.5 to 0 eV": 0.62, "−0.3 to 0 eV": 0.3, "0 to 0.3 eV": 0.32, "0 to 1.5 eV": 0.18}, "shares_at_the_fermi_level_percent": {"O 2p": 47, "Rh 4d": 40, "Bi 6s": 7, "Bi 6p": 2, "the rest": 4}, "states_at_the_fermi_level_per_eV_per_atom_of_its_element": {"Bi 6s": 0.32, "Bi 6p": 0.089, "Rh 4d": 0.86, "O 2p": 0.33}}, "structure": {"cell": {"a": 5.4, "c": 13.568}, "sites": [["Bi", "3a", 0, 0, 0], ["Mg", "3a", 0, 0, 0.4866], ["Rh", "3a", 0, 0, 0.2756], ["Rh", "3a", 0, 0, 0.7792], ["O", "9b", 0.0218, 0.7125, 0.8727], ["O", "9b", 0.0289, 0.4127, 0.042]], "relaxed_in": "r²SCAN", "starting_structure": "a calculated one from the Alexandria database"}, "ground_state": {"method": "r²SCAN", "program": "our DFT code", "energy_above_hull_meV_per_atom": 91, "magnetic_order": "ferromagnetic", "kind_of_order_is_decided_in_this_method": false}, "notes_on_the_results": {"notes": ["Within 1.5 eV of the Fermi level the density of states, per eV and atom and averaged over about 0.1 eV, is highest (1.15) at −0.80 eV. It stays above half of that from −1.53 to −0.63 eV, which reaches beyond those 1.5 eV. Unaveraged, it is under 0.002, as in a gap or a very light band, from about +0.33 to +0.98 eV.", "The remaining notes are on the crystal's structure and ground state.", "The magnetic order is undecided, since the lowest states are too close to rank with confidence."]}, "run_times": {"this_property": ["Our DFT code, r²SCAN single point with density of states (10 atoms, 8×8×8 k-mesh, 15×15×15 k-mesh for the density of states, spin-polarised): 2.0 min on 16 vCPUs (Intel Xeon)."]}}